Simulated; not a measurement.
{"property": "capture of carriers at a defect's level", "host": "Hf₀.₅Zr₀.₅O₂ in hafnia's polar orthorhombic form, with Hf and Zr in alternate (001) planes", "formula": "HfZrO4", "space_group": "Pc", "defect": "Mg on a site of Hf next to Si on a site of Hf", "symbol": "Mg_Hf–Si_Hf", "level": "(-1/-2)", "series": ["Capture at the levels of Mg_Hf–Si_Hf in Hf₀.₅Zr₀.₅O₂ in hafnia's polar orthorhombic form, with Hf and Zr in alternate (001) planes", "Capture at the (-1/-2) level of Mg_Hf in Hf₀.₅Zr₀.₅O₂ in hafnia's polar orthorhombic form, with Hf and Zr in alternate (001) planes, alone and with a neighbouring defect", "Capture at the (-1/-2) level of Si_Hf in Hf₀.₅Zr₀.₅O₂ in hafnia's polar orthorhombic form, with Hf and Zr in alternate (001) planes, alone and with a neighbouring defect"], "method": "Every value is calculated by DFT, and not measured, in our plane-wave PAW DFT code. Each is under its method's name: the screened hybrid HSE06; DD-r²SCAN, which is r²SCAN with a share of 1/ε∞ = 0.205 of unscreened exact exchange; the middle-range hybrid HISS; or plain r²SCAN, whose gap is too narrow. The cell has 144 sites, on r²SCAN's lattice, with one mean-value k-point and smooth cutoffs centred on 510 eV (HSE06 and HISS) and 540 eV (DD-r²SCAN and r²SCAN). Each charge's start came from a search of many sites, shapes and spins in r²SCAN and HSE06, on an earlier build. HSE06 relaxed those starts. To find two states that a downhill path joins, one charge's structure is then given the other charge and relaxed. Each method relaxed both states at those spins, and followed each along the line through the minima, with closed shells kept unpolarised. Lower electronic states were searched for at both minima's structures, and not at the other points. The points take a looser SCF tolerance than the default, which moved a test's energy by under 0.2 meV. Where the carrier leaves its orbital on the defect, the difference of the two curves is extended as a straight line. Levels have Kumagai and Oba's correction (Phys. Rev. B 89, 195205), and count from that method's own band edges. The ions beyond the cell are added, as a second vibration that a point charge displaces, to the relaxation energies, Huang–Rhys factors, light, barriers and cross-sections. Cross-sections follow Alkauskas, Yan and Van de Walle (Phys. Rev. B 90, 075202), on each method's anharmonic curves. All take HSE06's electron–phonon coupling with the bands within 26 meV of the edge, uncorrected for the cell's charge, and a point charge's Sommerfeld factor at HSE06's harmonic mean mass. That analysis is by our own code. There is no spin–orbit coupling, dispersion term, vibrational entropy or narrowing of the gap by vibrations.", "lab_check": {"result": "This kind missed most of the marks that were set before it was compared with measurements. Only its levels passed. The figures are HSE06's, mostly for Si, Ge and GaN, and no gate oxide or silicon nitride was checked.", "levels": "Passed in HSE06 and DD-r²SCAN, and missed in the other two. 55 of 57 were found, and missed by 0.13 eV on average (10% of the gap), and by up to 0.67. DD-r²SCAN's missed by 0.13, HISS's by 0.18 and r²SCAN's by 0.28. Differences within a host missed by 0.14 eV, which is 90% of their mean size, though those over 0.2 eV had the right sign in 93% of pairs. The only three in oxides (Ga₂O₃ and ZnO) were all about 0.4 eV too shallow (34 to 71% of their depth). HSE06's gaps of GaN and AlN are 8% too narrow, and the other hybrids' 5 to 16% too wide. Oxides' gaps may be further off.", "relaxation_energies": "Missed. 20 were too large by 0.17 eV on average (53% of the measured mean), as an offset and not a factor, and the other hybrids' were larger still. In GaN about 0.07 eV of that comes from how the measured ones are defined. Changes within a host were good to 28%, and those over 0.1 eV had the right sign in 96% of pairs. Ten phonon energies were 37% too low, largely as they leave out the ions beyond the cell.", "light": "Missed. All 16 energies were too low, by 0.45 eV on average (17%; DD-r²SCAN's missed by 12% and HISS's by 11%) and by up to 1.3 in ZnO, though changes over 0.2 eV within a host all had the right sign. Ten widths in GaN were within 11% on average, but their order was unreliable.", "cross_sections": "Missed badly. 30 of 44 got a value. The 16 that release under three times their relaxation energy were off by a median factor of 10, and by up to 10⁵. The other 14 were off by a median factor of about 6,000, and by up to 10¹⁰ or more, nearly all too low, as were all 7 at attractive centres.", "barriers": "Missed. The cross-sections' own had a value for only 11, which missed by 0.02 eV on average, or as much as their size. Of the 16 classical barriers on the curves, 8 were under 0.1 eV, and the rest were 0.12 to 2.3 eV. So a high barrier or a small cross-section here doesn't show that the real capture is slow."}, "known_error": "A random sample, of 69 levels of 25 defects, was repeated in HSE06 in a cell about twice as large, at one k-point. In gaps over 2 eV the levels moved by 0.3% of the gap on average, the relaxation energies by 1.5% of their mean and the barriers by 5% of theirs. In narrower gaps those were 1.3%, 7% and 27%, the last mostly in a few cases. Cross-sections typically moved under twofold, but at worst by over 10⁵ (in Ge). By the later, fuller set of those repeats, about one in nine distances between the minima, and one in seven Huang–Rhys factors, moved by 10% or more. Searching 26 crossings in all coordinates changed their barriers by about 20% of their mean, and lowered 5 by over 0.1 eV. In a small cell, VASP's HSE06 repeated 172 sums of the two relaxation energies to 0.3% of their mean in the wider gaps, and to 0.5% in the narrower. In one more it ended in another electronic state, and was 55% higher. A barrier that rests on an extended curve is rough. Searching 61 defects again, with three times the random moves, found a lower state at 7 of their 183 stable charges (4%).", "definitions": "Q is the mass-weighted distance along the straight line from the higher charge's minimum (x = 0) to the lower's (x = 1). A charge's relaxation energy is its energy at the other's structure above its own minimum. Its phonon energy is from the cell's curvature along Q about that minimum, and its Huang–Rhys factor counts the phonons in its relaxation. A barrier on the curves is the least classical energy at which the two states meet, with the carrier at its band's edge. Tunnelling or a crossing off the line can make a real activation energy far lower, and a repulsive centre's field adds to it. Marcus's is (released − λ)²/4λ, for the mean relaxation energy λ, where the two are within twofold. A capture is inverted if it releases more than the final charge's relaxation energy. Light's energies are vertical ones, between the level and that band's edge. They're given where they lie in the gap and both charges keep the carrier on the defect, and don't show that it glows. A width is at half height, for a Gaussian. It takes one vibration along the line for all those in the cell, and so is narrower than they would give wherever soft and stiff ones both take part. A cross-section is for direct capture by many phonons alone, into one final structure, and is the coefficient over √(3kT/m), with the density-of-states mass. It leaves out capture through excited or hydrogen-like states, other vibrations, Auger capture and light, so a real one can be far larger. The carrier is taken to be in its band, though many oxides trap holes by themselves. A host's atom between the sites, with an empty site beside it, has sometimes just swung aside by about 1 Å, with its bonds whole. A small v is a vacancy.", "notes_with_values_in_HSE06_unless_they_name_another_method": ["In this host HSE06 traps a hole with no defect, about 0.35 eV from its band's edge. So a defect binds one only by as much as its level is deeper than that.", "Some of these results are doubtful; see the notes after them."], "band_gap_eV": {"HSE06": 5.62, "DD-r²SCAN": 6.33, "HISS": 6.49, "r²SCAN": 4.47}, "level_above_valence_band_eV": {"HSE06": 1.32, "DD-r²SCAN": 1.73, "HISS": 1.87, "r²SCAN": 0.65}, "distance_between_the_minima_u½Å": {"HSE06": 3.38, "DD-r²SCAN": 3.4, "HISS": 3.43, "r²SCAN": 3.12}, "longest_move_of_an_atom_Å": {"HSE06": 0.28, "DD-r²SCAN": 0.28, "HISS": 0.28, "r²SCAN": 0.24}, "part_of_each_relaxation_energy_from_ions_beyond_the_cell_eV": 0.29, "states": [{"charge": -1, "net_spin_μB": 1, "structure_in_HSE06": "One Mg lies on a 7-fold site of Hf, with 6 O at 2.02 to 2.41 Å. One Si lies between the sites, with 4 O at 1.59 to 1.68 Å and 1 Zr at 2.93 Å. A 7-fold site of Hf is empty, 3.96 Å from the Mg and 1.28 Å from the Si. Those two atoms are 3.02 Å apart.", "relaxation_is_a_rough_one_from_an_extended_curve_in": "r²SCAN", "relaxation_energy_eV": {"HSE06": 1.25, "DD-r²SCAN": 1.37, "HISS": 1.56, "r²SCAN": 1.06}, "phonon_energy_meV": {"HSE06": 30, "DD-r²SCAN": 30, "HISS": 31, "r²SCAN": 27}, "Huang_Rhys_factor": {"HSE06": 36.0, "DD-r²SCAN": 40.0, "HISS": 44.0, "r²SCAN": 32.0}}, {"charge": -2, "net_spin_μB": 0, "structure_in_HSE06": "One Mg lies on a 7-fold site of Hf, with 7 O at 2.04 to 2.46 Å. One Si lies between the sites, with 4 O at 1.60 to 1.68 Å and 1 Zr at 2.92 Å. A 7-fold site of Hf is empty, 3.92 Å from the Mg and 1.31 Å from the Si. Those two atoms are 2.94 Å apart.", "relaxation_energy_eV": {"HSE06": 1.55, "DD-r²SCAN": 1.6, "HISS": 1.68, "r²SCAN": 1.34}, "phonon_energy_meV": {"HSE06": 30, "DD-r²SCAN": 31, "HISS": 32, "r²SCAN": 30}, "Huang_Rhys_factor": {"HSE06": 46.0, "DD-r²SCAN": 46.0, "HISS": 47.0, "r²SCAN": 39.0}}], "electron_capture": {"reaction": "Mg_Hf–Si_Hf(-1) + e⁻ → Mg_Hf–Si_Hf(-2)", "centre": "repulsive", "energy_released_eV": {"HSE06": 4.3, "DD-r²SCAN": 4.6, "HISS": 4.62, "r²SCAN": 3.82}, "Marcus's_barrier_eV": {"HSE06": 1.5, "DD-r²SCAN": 1.63, "HISS": 1.39, "r²SCAN": 1.42}, "emitted_light_eV": {"HSE06": 2.75, "DD-r²SCAN": 3.0, "HISS": 2.95, "r²SCAN": 2.48}, "its_width_at_0_K_eV": {"HSE06": 0.6, "DD-r²SCAN": 0.59, "HISS": 0.6, "r²SCAN": 0.57}, "absorbed_light_that_frees_the_carrier_eV": {"HSE06": 5.55, "DD-r²SCAN": 5.97, "HISS": 6.19}, "direct_multiphonon_cross_section_at_300_K_cm²": {"HSE06": "under 1e-24", "DD-r²SCAN": "under 1e-24", "HISS": "under 1e-24", "r²SCAN": "under 1e-24"}, "in_HSE06": {"coupling_eV_per_u½Å": 0.0051, "coupling_taken_at": "Mg_Hf–Si_Hf(-2)", "Sommerfeld_factor_at_300_K": 0.015}}, "hole_capture": {"reaction": "Mg_Hf–Si_Hf(-2) + h⁺ → Mg_Hf–Si_Hf(-1)", "centre": "attractive", "energy_released_eV": {"HSE06": 1.32, "DD-r²SCAN": 1.73, "HISS": 1.87, "r²SCAN": 0.65}, "barrier_rests_on_an_extended_curve_in": "HSE06, DD-r²SCAN, HISS and r²SCAN", "barrier_on_the_curves_eV": {"HSE06": 0.0, "DD-r²SCAN": 0.04, "HISS": 0.02, "r²SCAN": 0.04}, "Marcus's_barrier_eV": {"HSE06": 0.0, "DD-r²SCAN": 0.01, "HISS": 0.01, "r²SCAN": 0.06}, "emitted_light_eV": {"HSE06": 0.07, "DD-r²SCAN": 0.36, "HISS": 0.31}, "absorbed_light_that_frees_the_carrier_eV": {"HSE06": 2.87, "DD-r²SCAN": 3.33, "HISS": 3.55, "r²SCAN": 1.99}, "doubts_on_the_cross_section": "A value over 1.7e-14 cm² passes what s-wave scattering allows at 300 K, so it only shows that the capture is very fast.", "direct_multiphonon_cross_section_at_300_K_cm²": {"HSE06": 2.6e-13, "DD-r²SCAN": 1e-13, "HISS": 1.4e-13, "r²SCAN": 3.9e-14}, "its_range_among_the_hybrids_in_decades": 0.4, "in_HSE06": {"coupling_eV_per_u½Å": 0.019, "coupling_taken_at": "Mg_Hf–Si_Hf(-1)", "Sommerfeld_factor_at_300_K": 18.0, "coefficient_at_300_K_cm³_per_s": 1.9e-06, "cross_section_cm²": {"150 K": 5.5e-13, "450 K": 1.5e-13}, "its_activation_energy_near_300_K_eV": -0.03}}, "agreement_between_methods": {"the_level_lies": {"in the gap's lower half": "HSE06, DD-r²SCAN, HISS and r²SCAN"}, "the_lower_barrier_on_the_curves_is": {"the hole's": "HSE06, DD-r²SCAN, HISS and r²SCAN"}, "the_electron's_capture_is": {"inverted": "HSE06, DD-r²SCAN, HISS and r²SCAN"}, "the_hole's_capture_is": {"inverted": "HSE06, DD-r²SCAN and HISS", "not inverted": "r²SCAN"}, "range_of_λ_among_the_hybrids_as_percent_of_its_mean": 14}, "atoms_in_HSE06": {"orbital_that_takes_the_carrier": "By Löwdin's projections at x = 0.5 and one k-point, which can make like atoms differ, it has 59% on O12 (mostly p), 19% on O13 (mostly p) and 5% on O1 (mostly p), and 6% on the half of the atoms that is furthest from the defect.", "bonds_and_near_distances_that_change_most_Å_from_-1_to_-2": ["O12–O13 2.35 → 2.68", "Zr2–O12 3.298 → 2.983", "O1–Mg1 2.706 → 2.456", "Zr1–O12 2.146 → 1.980", "Zr1–O14 2.217 → 2.373", "O15–Hf1 2.152 → 2.281", "O12–Hf1 2.048 → 1.941"], "columns": "atom | place at x = 0, in Å from the defect's middle | move to x = 1, in Å | moments at x = 0 and 1, in μB | Bader charges likewise", "nearest_atoms": ["Mg1 | -1.63 -1.62 -0.24 | 0.04 0.02 -0.01 | 0.00 0.00 | 1.77 1.77", "Si1 | 0.42 0.47 0.49 | -0.04 -0.02 0.00 | 0.00 0.00 | 3.29 3.28", "O1 | 0.55 -0.18 -0.95 | -0.21 -0.07 0.02 | 0.04 0.00 | -1.57 -1.59", "O2 | 1.67 0.09 1.49 | -0.01 0.00 -0.04 | 0.00 0.00 | -1.56 -1.56", "O3 | -0.13 1.98 0.89 | -0.01 -0.01 -0.01 | 0.00 0.00 | -1.56 -1.56", "O4 | -0.74 -0.41 1.33 | -0.02 0.00 0.06 | 0.00 0.00 | -1.59 -1.59", "O5 | -2.85 -2.57 1.06 | 0.01 0.01 -0.01 | 0.00 0.00 | -1.43 -1.43", "O6 | -2.33 0.14 -0.99 | -0.04 0.00 0.00 | 0.00 0.00 | -1.42 -1.42", "O7 | -0.37 -2.81 -1.46 | -0.02 -0.04 0.01 | 0.00 0.00 | -1.44 -1.44", "O8 | -3.12 -2.64 -1.53 | 0.00 -0.01 0.00 | 0.00 0.00 | -1.40 -1.40", "O9 | 2.44 2.63 -1.64 | -0.01 0.03 0.02 | 0.01 0.00 | -1.34 -1.35", "O10 | 2.52 2.60 1.11 | 0.00 0.00 0.01 | 0.00 0.00 | -1.34 -1.34", "O11 | -0.16 -2.96 1.13 | 0.01 0.01 0.00 | 0.00 0.00 | -1.38 -1.38", "O12 | 3.25 0.10 -1.04 | -0.21 -0.12 -0.14 | 0.71 0.00 | -0.87 -1.31", "Zr1 | 3.53 1.23 -2.84 | -0.06 -0.09 0.11 | 0.01 0.00 | 2.75 2.74", "Zr2 | 0.88 -1.47 -2.72 | 0.01 0.01 0.04 | 0.00 0.00 | 2.76 2.77", "Hf1 | 3.86 -1.67 -0.19 | -0.03 0.13 -0.07 | 0.00 0.00 | 2.77 2.75", "O13 | 5.52 -0.53 -0.97 | 0.13 -0.05 0.01 | 0.19 0.00 | -1.28 -1.38", "O14 | 5.12 2.15 -4.08 | 0.02 0.01 0.01 | 0.00 0.00 | -1.39 -1.39", "O15 | 5.11 -2.93 1.01 | 0.00 0.01 0.00 | 0.00 0.00 | -1.39 -1.39"]}, "curves_in_HSE06": {"columns": "x | Q in u½Å | the cell's energy in eV above its own minimum, of Mg_Hf–Si_Hf(-1) | of Mg_Hf–Si_Hf(-2). Brackets mark a point that the curve leaves out, as one charge's electrons are changing their state there or before it, and a dash one that wasn't obtained.", "points": ["-1.41 | -4.75 | 2.607 | (7.226)", "-1.04 | -3.52 | 1.407 | 5.286", "-0.69 | -2.34 | 0.609 | 3.650", "-0.35 | -1.18 | 0.152 | 2.320", "0.00 | 0.00 | 0.000 | 1.267", "0.25 | 0.84 | 0.072 | 0.709", "0.50 | 1.69 | 0.279 | 0.313", "0.75 | 2.53 | 0.594 | 0.078", "1.00 | 3.38 | 0.965 | 0.000", "1.33 | 4.51 | (1.254) | 0.137", "1.70 | 5.75 | – | 0.595", "2.08 | 7.04 | – | 1.396", "2.48 | 8.39 | – | 2.600"]}, "host_crystal": {"primitive_cell_Å": ["0.0000 5.0511 0.0000", "-0.0077 0.0000 5.0781", "5.2654 0.0000 -0.0080"], "supercell_matrix": [[-2, 1, -1], [1, -2, -1], [-1, -2, 1]], "nearest_image_Å": 12.5, "means_over_directions_in_r²SCAN": {"optical_permittivity": 4.88, "static_permittivity": 23.6, "mean_longitudinal_optical_phonon_meV": 83}, "masses_of_one_band_and_valley_in_HSE06": {"electron": {"density_of_states": 1.8, "harmonic_mean": 1.8}, "hole": {"density_of_states": 2.5, "harmonic_mean": 1.7}}}, "notes_on_the_results": {"notes_with_values_in_HSE06_unless_they_name_another_method": ["In Mg_Hf–Si_Hf(-1), Si has left its site.", "Mg_Hf–Si_Hf(-1) is never the lowest charge (a negative U), by at least 0.32 eV: 0 and -2 are equal at 1.64 eV from the valence band's edge.", "In Mg_Hf–Si_Hf(-2), Si has left its site."]}, "run_times": ["HSE06 relaxation and search for lower electronic states in our DFT code, 3 runs (144 atoms): 28 to 30 s each on one H100.", "HSE06 in our DFT code: both charges' relaxations, the points of both curves, and the searches for lower electronic states (144 atoms): 246 s on one H100.", "HSE06 relaxation of the perfect supercell, and band edges in the primitive cell, in our DFT code (144 atoms): 24 s on one H200.", "HSE06 electron–phonon couplings with the band edges in our DFT code (144 atoms): 162 s on one H100.", "DD-r²SCAN in our DFT code: both charges' relaxations, the points of both curves, and the searches for lower electronic states (144 atoms): 289 s on one H100.", "DD-r²SCAN relaxation of the perfect supercell, and band edges in the primitive cell, in our DFT code (144 atoms): 24 s on one H200.", "HISS in our DFT code: both charges' relaxations, the points of both curves, and the searches for lower electronic states (144 atoms): 283 s on one H100.", "HISS relaxation of the perfect supercell, and band edges in the primitive cell, in our DFT code (144 atoms): 34 s on one H200.", "r²SCAN in our DFT code: both charges' relaxations, the points of both curves, and the searches for lower electronic states (144 atoms): 1,101 s on 32 vCPUs (AMD EPYC 9755).", "r²SCAN relaxation of the perfect supercell, and band edges in the primitive cell, in our DFT code (144 atoms): 17 s on 32 vCPUs (AMD EPYC)."]}